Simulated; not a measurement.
{"formula": "BaLaMnSnO6", "space_group": "Cm", "property": "electric field gradients and quadrupole couplings", "method": {"name": "r²SCAN+U (U = 1.7 eV on Mn)", "program": "dft", "known_error": "In our tests on 74 crystals, none a known magnet or with a U, 83 quadrupole couplings lay typically 10% from the measured ones, but small ones can be far off, and in four salts with nearly degenerate d orbitals Fe's Mössbauer splittings were mostly 1.6 to 3 times too large."}, "notes": ["The gradients are for atoms at rest. Vzz is the tensor's principal value of largest size. A coupling is the size of eQVzz/h, for the isotope's tabulated quadrupole moment Q (Stone, IAEA, INDC(NDS)-0833, 2021). A site's number counts its element's sites in the structure's order.", "Spin–orbit coupling is left out, which can move the gradients at and beside Sn. In our tests it moved some heavy elements' by next to nothing, and Bi's in Bi₂Se₃ by over half.", "The gradients are those of the magnetic state, whose order, uneven filling of the orbitals or slight distortion can give a site a gradient or an asymmetry that the structure's symmetry forbids. Where it makes a site's atoms differ, the largest is given. An NQR line leaves out the hyperfine field of that order, which would split it.", "The remaining notes are on the crystal's structure and ground state.", "In our tests on oxides, the gap in r²SCAN with a U missed measured ones by 0.5 eV on average, and was about as often too wide as too narrow.", "r²SCAN+U can choose the wrong magnetic order, or give one to a crystal that really has none."], "caution": "The crystal's structure or ground state is in some doubt; see the notes after the results.", "values": {"sites": {"Ba": {"Vzz_1e21_V_per_m2": -6.96, "asymmetry": 0.78, "isotope": "137Ba", "quadrupole_coupling_size_MHz": 39.7, "highest_NQR_line_MHz": 21.8}, "La": {"Vzz_1e21_V_per_m2": -5.74, "asymmetry": 0.74, "isotope": "139La", "quadrupole_coupling_size_MHz": 28.6, "highest_NQR_line_MHz": 5.76}, "Mn": {"Vzz_1e21_V_per_m2": -2.31, "asymmetry": 0.29, "Vzz_axis": "at 82° to its shortest bond (to O)", "isotope": "55Mn", "quadrupole_coupling_size_MHz": 18.4, "highest_NQR_line_MHz": 5.44}, "Sn": {"Vzz_1e21_V_per_m2": -10.3, "asymmetry": 0.18}, "O1": {"Vzz_1e21_V_per_m2": 7.74, "asymmetry": 0.67, "isotope": "17O", "quadrupole_coupling_size_MHz": 4.79, "highest_NQR_line_MHz": 1.34}, "O2": {"Vzz_1e21_V_per_m2": 7.09, "asymmetry": 0.33, "isotope": "17O", "quadrupole_coupling_size_MHz": 4.39, "highest_NQR_line_MHz": 1.29}, "O3": {"Vzz_1e21_V_per_m2": 8.09, "asymmetry": 0.42, "isotope": "17O", "quadrupole_coupling_size_MHz": 5.01, "highest_NQR_line_MHz": 1.45}, "O4": {"Vzz_1e21_V_per_m2": 8.05, "asymmetry": 0.5, "isotope": "17O", "quadrupole_coupling_size_MHz": 4.98, "highest_NQR_line_MHz": 1.43}}}, "structure": {"cell": {"a": 10.02, "b": 5.616, "c": 5.641, "beta": 122.98}, "sites": [["Ba", "2a", 0, 0, 0], ["La", "2a", 0.495, 0, 0.4756], ["Mn", "2a", 0.7513, 0, 0.2525], ["Sn", "2a", 0.2482, 0, 0.7442], ["O", "2a", 0.0096, 0, 0.5492], ["O", "2a", 0.4839, 0, 0.89], ["O", "4b", 0.2105, 0.2702, 0.4616], ["O", "4b", 0.2858, 0.244, 0.0557]], "relaxed_in": "r²SCAN+U (U = 1.7 eV on Mn)", "starting_structure": "a calculated one from the Alexandria database"}, "ground_state": {"method": "r²SCAN+U", "program": "dft", "energy_above_hull_meV_per_atom": 61, "magnetic_order": "ferromagnetic"}, "notes_on_the_results": {"notes": ["By Löwdin's projections, Mn's d orbitals hold 5.02 electrons, and dxy + dx²−y² − (dxz + dyz)/2 − dz² is −0.37, with z along the axis of Vzz. These counts move charge from anions to cations, so they compare only between sites with like neighbours, and to about 0.03 electron. A positive imbalance makes Vzz more positive, but uneven p orbitals, which aren't counted, often outweigh it.", "The remaining notes are on the crystal's structure and ground state.", "The gap depends on the magnetic order: on the k-points of the final runs in r²SCAN+U, an order with opposed spins at +3.3 meV per Mn has a gap about 0.4 eV wider than the given order's.", "The electrons with a U may settle in several states, and this is the lowest that a search found in this cell."]}, "run_times": {"this_property": ["r²SCAN+U single point with electric field gradients (10 atoms, 384 k-points, spin-polarised): 45 s on 16 vCPUs (AMD EPYC).", "r²SCAN+U single point (10 atoms, 384 k-points, spin-polarised): 67 s on 16 vCPUs (AMD EPYC).", "Together these used 30 vCPU-minutes."]}}